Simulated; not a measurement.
{"molecule": "Ni(EtCp)H", "what": "How (ethylcyclopentadienyl)hydridonickel ionises, takes up an electron and breaks into ions, in the gas", "formula": "C7H10Ni", "ligands": {"EtCp": "ethylcyclopentadienyl"}, "about": "Each species is calculated as one molecule in vacuum, in its lowest form found. Molecules are chosen to fill series, and some have never been made.", "series": ["The ions of M(EtCp)H, in the gas", "The ions of NiHX, in the gas", "The ions of Ni(EtCp)X, in the gas", "The ions of Ni(EtCp)₂₋ₙHₙ, in the gas", "Ions by the loss of EtCp from M(EtCp)H, in the gas", "Ions by the loss of X from NiHX, in the gas", "Ions by the loss of EtCp from Ni(EtCp)X, in the gas", "Ions by the loss of H from M(EtCp)H, in the gas", "Ions by the loss of H from NiHX, in the gas", "Ions by the loss of X from Ni(EtCp)X, in the gas"], "method": {"program": "PySCF 2.15.1, with density fitting. Our own code converges most of its orbitals, by direct minimisation, moves the atoms, and does some of its sums in a faster order.", "structures": "Relaxed in ωB97X-D3(BJ) and def2-TZVP (def2-SVP on C and H past 12 atoms), with core potentials beyond Kr, and with diffuse s and p functions for an anion. Differences of its forces gave the harmonic vibrations. Hirshfeld's charges and spins rest on spherical, spin-restricted Hartree–Fock atoms in their ground configurations, with fractional fillings.", "search": "A neutral's shapes, conformers and spins were searched with the learned potential OrbMol-v2, and then with DFT. Each ion was relaxed in its likely spins, first in def2-SVP, from the neutral's structure, from forms that the potential proposed and, with up to 8 atoms, from stretched and bent ones. It's the lowest form that any start reached, even if its bonds changed. Other isomers weren't searched for, and may lie lower.", "energies": "Differences of single points on those structures, with all electrons and scalar relativity (X2C), in x2c-TZVPPall with diffuse s, p and d functions (on H, x2c-TZVPall with a diffuse s). Each electronic state is the lowest found in ωB97X-D3(BJ), and the other methods start from it. Open shells are unrestricted, and so is a singlet where that was found to lower it. The main method is ωB97M-V, whose VV10 term is added after convergence, and B2GP-PLYP is a double hybrid. Each species has the spin that is lowest in ωB97M-V, unless all three other functionals put another lower. PBE0, and r²SCAN more so, tend to spread a hole or an extra electron too widely, which makes such ions too stable. An anion counts only if it holds its electron, in ωB97M-V and at its own structure, since the energy of one that doesn't depends on the basis.", "CCSD(T)": "On BHandHLYP's determinant of the same state, in x2c-QZVPPall with diffuse s to f functions (on H, x2c-TZVPPall with diffuse s and p). The empty orbitals are cut to the natural ones with fillings over about 10⁻⁴, and MP2 adds the rest. The valence is correlated, with the outer core of groups 1 to 12 and the filled d shell of groups 13 and 14. It isn't extrapolated to a complete basis.", "shared_terms": "Every method's value includes the same spin–orbit shift, from two-component X2C with Boettger's screening, in a split-valence basis, with 30% exact and 70% non-collinear Slater exchange, whose spin part is scaled where a transition metal's spin would otherwise change. In tests that scaling itself lowered a state by up to 0.14 eV (2% of an ionisation energy), and which states had it isn't recorded. The shift can also miss much of a degenerate level's lowering, which matters most in small radicals of heavy metals. Adiabatic values and thresholds are for 0 K, with the same unscaled zero-point energies. Vertical ones have none. An affinity is positive where the anion lies below the neutral.", "neutrals_whose_search_was_refined_in_PBE0-D3(BJ)_in_dft": ["Ni(EtCp)H", "EtCp", "Ni(EtCp)"]}, "checks_against_measurements": ["On 24 measured vertical ionisation energies of transition metals' compounds (d⁰ and d¹⁰ halides and oxides, metallocenes and two carbonyls), ωB97M-V is off by a mean of 0.22 eV (2.3%), which passes the limit of 5% that was set beforehand, as do its trends. It had no case like this one, so this counts as unchecked.", "On 23 measured adiabatic ionisation energies of transition metals' compounds (small oxides, carbonyls, Cp compounds and three monofluorides), ωB97M-V is off by a mean of 0.22 eV (2.9%), which passes the limit of 5% that was set beforehand, as do its trends. It had no case like this one, so this counts as unchecked.", "On 36 measured adiabatic electron affinities of transition metals' compounds (mostly oxides and carbonyls, with only two halides), ωB97M-V is off by a mean of 0.20 eV (9.8%), which passes the limit of 12% that was set beforehand, as do its trends. It had no case like this one, so this counts as unchecked.", "On 14 measured vertical detachment energies (two thirds of them of metal halides' closed-shell anions), ωB97M-V is off by a mean of 0.13 eV (2.7%), but that is too few to judge. It gave no value for 1 more. Its mean signed error is -2.0%, and its largest is 0.22 eV. Its differences between related molecules are 17% off, and 5 of the 5 that are clearly not zero have the right sign. The other methods' mean errors are PBE0-D3(BJ) 11.1% on 14, r²SCAN-D4 15.0% on 14, B2GP-PLYP-D3(BJ) 5.4% on 14, CCSD(T) 1.2% on 14.", "On 16 measured thresholds of dissociative ionisation (of halomethanes, three hydrides and three carbonyls), ωB97M-V is off by a mean of 0.25 eV (2.1%), which passes the limit of 3% that was set beforehand, as do its trends. It had no case like this one, so this counts as unchecked.", "Vertical affinities and the other thresholds have no check of their own."], "check_of_the_search": "120 of these molecules, of up to 25 atoms, were drawn at random and calculated again from other starts, with twice the search. Of 63 main-group ones, 59 kept their ionisation energies and adiabatic affinity within 0.05 eV (about 0.5% of an ionisation energy), and in 1 a value changed by over 0.2 eV or only one search found the ion. Of 57 with a transition metal, 54 kept their ionisation energies and adiabatic affinity within 0.05 eV (about 0.5% of an ionisation energy), and in none a value changed by over 0.2 eV or only one search found the ion.", "check_in_a_second_code": "Psi4 1.11 repeated ωB97M-V's single points for 56 small molecules drawn at random, from its own first guess and with no search for the electronic state. Of 99 adiabatic ionisation energies and affinities, 88 agree within 0.02 eV (about 0.2% of an ionisation energy, or 1% of an affinity), and 9 differ by over 0.1 eV. In 8 of those Psi4's total energies are the higher, as they would be if it stopped in a higher state. The median difference is 0.3 meV. ", "doubts": ["Some of these results are doubtful; see the notes after them."], "ionisation": {"vertical_ionisation_energy": {"eV": {"ωB97M-V": 8.06, "PBE0-D3(BJ)": 7.96, "r²SCAN-D4": 7.71, "B2GP-PLYP-D3(BJ)": 8.28, "CCSD(T)": 8.05}, "agreement": "They agree on its sign, and span 0.57 eV (7% of ωB97M-V's).", "of_which_eV": {"spin–orbit": 0.0}}, "adiabatic_ionisation_energy": {"eV": {"ωB97M-V": 7.59, "PBE0-D3(BJ)": 7.53, "r²SCAN-D4": 7.32, "B2GP-PLYP-D3(BJ)": 7.69, "CCSD(T)": 7.46}, "agreement": "They agree on its sign, and span 0.37 eV (5% of ωB97M-V's).", "of_which_eV": {"zero-point": 0.02, "spin–orbit": 0.0}}, "the_ion's_relaxation_from_the_neutral's_structure_in_ωB97M-V_eV": -0.49, "the_orbital_that_is_emptied_in_ωB97M-V": {"percent_on": {"C 2p": 70, "Ni 3d": 12, "H 1s": 8, "Ni 4s": 8}, "rms_radius_Å": 2.0, "without_that_electron_it_is_a": "doublet"}}, "attachment": {"vertical_electron_affinity": {"eV": {"ωB97M-V": 1.02, "PBE0-D3(BJ)": 0.89, "r²SCAN-D4": 0.97, "B2GP-PLYP-D3(BJ)": 1.65, "CCSD(T)": 1.14}, "agreement": "They agree on its sign, and span 0.76 eV (75% of ωB97M-V's).", "of_which_eV": {"spin–orbit": 0.02}}, "adiabatic_electron_affinity": {"eV": {"ωB97M-V": 1.25, "PBE0-D3(BJ)": 1.12, "r²SCAN-D4": 1.05, "B2GP-PLYP-D3(BJ)": 1.86, "CCSD(T)": 1.28}, "agreement": "They agree on its sign, and span 0.81 eV (65% of ωB97M-V's).", "of_which_eV": {"zero-point": 0.09, "spin–orbit": 0.01}}, "anion's_vertical_detachment_energy": {"eV": {"ωB97M-V": 1.57, "PBE0-D3(BJ)": 1.43, "r²SCAN-D4": 1.42, "B2GP-PLYP-D3(BJ)": 2.15, "CCSD(T)": 1.72}, "agreement": "They agree on its sign, and span 0.73 eV (46% of ωB97M-V's).", "of_which_eV": {"spin–orbit": 0.0}}, "the_ion's_relaxation_from_the_neutral's_structure_in_ωB97M-V_eV": -0.15, "the_extra_electron's_orbital_in_the_relaxed_anion_in_ωB97M-V": {"percent_on": {"Ni 3d": 72, "C 2p": 12, "Ni 4s": 12}, "rms_radius_Å": 1.4, "without_that_electron_it_is_a": "triplet"}}, "breaking": {"a_threshold_is": "The least energy that an electron has to bring, for two parts at rest in their lowest forms. An ion can appear later than that, since no barrier or rate of breaking is calculated, and attachment happens only at the molecule's resonances, which aren't calculated either. A negative threshold means that the step gives out energy. To break a bond into neutrals or an ion pair, an electron usually has to excite the molecule first, which can take several eV more than the energy given. Only the breaks that are listed were calculated, and another, such as one within a ligand or the loss of H2 or HX, may need less.", "breaks": [{"parts": [{"species": "NiH", "name": "nickel monohydride", "spins": {"NiH": "doublet", "NiH⁺": "triplet", "NiH⁻": "triplet"}, "in_ωB97M-V_eV": {"adiabatic ionisation energy": 8.58, "adiabatic electron affinity": 0.34}}, {"species": "EtCp", "name": "ethylcyclopentadienyl radical", "spins": {"EtCp": "doublet", "EtCp⁺": "triplet", "EtCp⁻": "singlet"}, "in_ωB97M-V_eV": {"adiabatic ionisation energy": 7.92, "adiabatic electron affinity": 1.67}}], "thresholds": [{"bond dissociation energy at 0 K": "Ni(EtCp)H → NiH + EtCp", "eV": {"ωB97M-V": 2.67, "PBE0-D3(BJ)": 2.76, "r²SCAN-D4": 3.04, "B2GP-PLYP-D3(BJ)": 3.09, "CCSD(T)": 3.15}, "agreement": "They agree on its sign, and span 0.48 eV (18% of ωB97M-V's).", "of_which_eV": {"zero-point": -0.16, "spin–orbit": -0.01}}, {"dissociative ionisation": "e⁻ + Ni(EtCp)H → NiH⁺ + EtCp + 2 e⁻", "eV": {"ωB97M-V": 11.25, "PBE0-D3(BJ)": 11.26, "r²SCAN-D4": 11.58, "B2GP-PLYP-D3(BJ)": 11.23, "CCSD(T)": 11.74}, "agreement": "They agree on its sign, and span 0.51 eV (5% of ωB97M-V's).", "of_which_eV": {"zero-point": -0.15, "spin–orbit": -0.01}, "dissociation_energy_of_Ni(EtCp)H⁺_into_these_in_ωB97M-V_eV": 3.67}, {"dissociative ionisation": "e⁻ + Ni(EtCp)H → NiH + EtCp⁺ + 2 e⁻", "eV": {"ωB97M-V": 10.59, "PBE0-D3(BJ)": 10.58, "r²SCAN-D4": 10.8, "B2GP-PLYP-D3(BJ)": 10.9, "CCSD(T)": 11.16}, "agreement": "They agree on its sign, and span 0.58 eV (5% of ωB97M-V's).", "of_which_eV": {"zero-point": -0.13, "spin–orbit": -0.01}, "dissociation_energy_of_Ni(EtCp)H⁺_into_these_in_ωB97M-V_eV": 3.01}, {"dissociative attachment": "e⁻ + Ni(EtCp)H → NiH⁻ + EtCp", "eV": {"ωB97M-V": 2.32, "PBE0-D3(BJ)": 2.29, "r²SCAN-D4": 2.43, "B2GP-PLYP-D3(BJ)": 2.71, "CCSD(T)": 2.72}, "agreement": "They agree on its sign, and span 0.43 eV (19% of ωB97M-V's).", "of_which_eV": {"zero-point": -0.18, "spin–orbit": -0.02}, "dissociation_energy_of_Ni(EtCp)H⁻_into_these_in_ωB97M-V_eV": 3.57}, {"dissociative attachment": "e⁻ + Ni(EtCp)H → NiH + EtCp⁻", "eV": {"ωB97M-V": 1.0, "PBE0-D3(BJ)": 1.15, "r²SCAN-D4": 1.47, "B2GP-PLYP-D3(BJ)": 1.36, "CCSD(T)": 1.42}, "agreement": "They agree on its sign, and span 0.47 eV (47% of ωB97M-V's).", "of_which_eV": {"zero-point": -0.18, "spin–orbit": -0.01}, "dissociation_energy_of_Ni(EtCp)H⁻_into_these_in_ωB97M-V_eV": 2.25}, {"ion pair": "e⁻ + Ni(EtCp)H → NiH⁺ + EtCp⁻ + e⁻", "eV": {"ωB97M-V": 9.59, "PBE0-D3(BJ)": 9.65, "r²SCAN-D4": 10.01, "B2GP-PLYP-D3(BJ)": 9.5, "CCSD(T)": 10.01}, "agreement": "They agree on its sign, and span 0.51 eV (5% of ωB97M-V's).", "of_which_eV": {"zero-point": -0.18, "spin–orbit": -0.01}}]}, {"parts": [{"species": "Ni(EtCp)", "name": "(ethylcyclopentadienyl)nickel", "spins": {"Ni(EtCp)": "doublet", "Ni(EtCp)⁺": "triplet", "Ni(EtCp)⁻": "triplet"}, "in_ωB97M-V_eV": {"adiabatic ionisation energy": 6.67, "adiabatic electron affinity": 0.59}}, {"species": "H", "name": "hydrogen atom", "spins": {"H": "doublet", "H⁺": "singlet", "H⁻": "singlet"}, "in_ωB97M-V_eV": {"adiabatic ionisation energy": 13.45, "adiabatic electron affinity": 0.76}}], "thresholds": [{"bond dissociation energy at 0 K": "Ni(EtCp)H → Ni(EtCp) + H", "eV": {"ωB97M-V": 2.83, "PBE0-D3(BJ)": 2.88, "r²SCAN-D4": 3.2, "B2GP-PLYP-D3(BJ)": 2.25, "CCSD(T)": 2.83}, "agreement": "They agree on its sign, and span 0.95 eV (34% of ωB97M-V's).", "of_which_eV": {"zero-point": -0.2, "spin–orbit": -0.03}}, {"dissociative ionisation": "e⁻ + Ni(EtCp)H → Ni(EtCp)⁺ + H + 2 e⁻", "eV": {"ωB97M-V": 9.5, "PBE0-D3(BJ)": 9.38, "r²SCAN-D4": 9.53, "B2GP-PLYP-D3(BJ)": 9.44, "CCSD(T)": 9.52}, "agreement": "They agree on its sign, and span 0.15 eV (2% of ωB97M-V's).", "of_which_eV": {"zero-point": -0.14, "spin–orbit": 0.0}, "dissociation_energy_of_Ni(EtCp)H⁺_into_these_in_ωB97M-V_eV": 1.91}, {"dissociative ionisation": "e⁻ + Ni(EtCp)H → Ni(EtCp) + H⁺ + 2 e⁻", "eV": {"ωB97M-V": 16.28, "PBE0-D3(BJ)": 16.52, "r²SCAN-D4": 16.81, "B2GP-PLYP-D3(BJ)": 15.83, "CCSD(T)": 16.43}, "agreement": "They agree on its sign, and span 0.98 eV (6% of ωB97M-V's).", "of_which_eV": {"zero-point": -0.2, "spin–orbit": -0.03}, "dissociation_energy_of_Ni(EtCp)H⁺_into_these_in_ωB97M-V_eV": 8.69}, {"dissociative attachment": "e⁻ + Ni(EtCp)H → Ni(EtCp)⁻ + H", "eV": {"ωB97M-V": 2.24, "PBE0-D3(BJ)": 2.15, "r²SCAN-D4": 2.33, "B2GP-PLYP-D3(BJ)": 1.57, "CCSD(T)": 2.13}, "agreement": "They agree on its sign, and span 0.76 eV (34% of ωB97M-V's).", "of_which_eV": {"zero-point": -0.24, "spin–orbit": -0.02}, "dissociation_energy_of_Ni(EtCp)H⁻_into_these_in_ωB97M-V_eV": 3.49}, {"dissociative attachment": "e⁻ + Ni(EtCp)H → Ni(EtCp) + H⁻", "eV": {"ωB97M-V": 2.06, "PBE0-D3(BJ)": 2.3, "r²SCAN-D4": 2.52, "B2GP-PLYP-D3(BJ)": 1.74, "CCSD(T)": 2.1}, "agreement": "They agree on its sign, and span 0.78 eV (38% of ωB97M-V's).", "of_which_eV": {"zero-point": -0.2, "spin–orbit": -0.03}, "dissociation_energy_of_Ni(EtCp)H⁻_into_these_in_ωB97M-V_eV": 3.31}, {"ion pair": "e⁻ + Ni(EtCp)H → Ni(EtCp)⁺ + H⁻ + e⁻", "eV": {"ωB97M-V": 8.73, "PBE0-D3(BJ)": 8.8, "r²SCAN-D4": 8.86, "B2GP-PLYP-D3(BJ)": 8.93, "CCSD(T)": 8.8}, "agreement": "They agree on its sign, and span 0.20 eV (2% of ωB97M-V's).", "of_which_eV": {"zero-point": -0.14, "spin–orbit": 0.0}}]}], "notes": ["In ωB97M-V the lowest dissociative ionisation here is e⁻ + Ni(EtCp)H → Ni(EtCp)⁺ + H + 2 e⁻, at 9.50 eV. It's the lowest in the other methods too.", "In ωB97M-V the lowest dissociative attachment here is e⁻ + Ni(EtCp)H → NiH + EtCp⁻, at 1.00 eV. It's the lowest in the other methods too."]}, "structures": [{"species": "Ni(EtCp)H", "spin": "triplet", "⟨S²⟩_in_ωB97M-V": 2.01, "spins_relaxed": ["singlet", "triplet"], "electronic_energies_of_other_low_spins_over_this_one_eV": {"singlet": {"ωB97M-V": 0.41, "PBE0-D3(BJ)": 0.4, "r²SCAN-D4": 0.31, "B2GP-PLYP-D3(BJ)": 0.42, "note": "This is a mixture of spins (⟨S²⟩ is 0.83 in ωB97M-V), so the pure singlet's gap may differ much. It's probably about twice as large."}}, "in_ωB97X-D3(BJ)": {"parts": [{"part": "Ni", "count": 1, "Hirshfeld_charge_e": 0.2, "Hirshfeld_spin": 1.62}, {"part": "EtCp", "count": 1, "distances_Å": {"Ni–C": [2.163, 2.165, 2.168, 2.169, 2.196]}, "Hirshfeld_charge_e": -0.03, "Hirshfeld_spin": 0.33}, {"part": "H", "count": 1, "distances_Å": {"Ni–H": 1.54}, "Hirshfeld_charge_e": -0.17, "Hirshfeld_spin": 0.05}], "angles_degrees": {"EtCp–Ni–H": [145]}, "zero_point_energy_eV": 4.002, "atoms_Å": "Ni 0.000 0.000 0.000; C 0.506 0.767 1.964; C 1.618 0.013 1.484; C 2.195 -1.216 2.135; C 2.782 -2.228 1.152; C 2.055 0.633 0.277; C 1.234 1.776 0.030; C 0.277 1.859 1.074; H -0.071 0.536 2.860; H 1.404 -1.693 2.736; H 2.974 -0.897 2.851; H 3.628 -1.801 0.591; H 2.019 -2.549 0.425; H 3.153 -3.118 1.683; H 2.873 0.290 -0.357; H 1.320 2.454 -0.819; H -0.506 2.612 1.170; H -0.465 -1.437 -0.304"}}, {"species": "Ni(EtCp)H⁺", "spin": "doublet", "⟨S²⟩_in_ωB97M-V": 0.78, "spins_relaxed": ["doublet", "quartet"], "starts_relaxed": {"by the learned potential": 32, "by DFT": 4}, "in_ωB97X-D3(BJ)": {"parts": [{"part": "Ni", "count": 1, "Hirshfeld_charge_e": 0.43, "Hirshfeld_spin": 0.87}, {"part": "EtCp", "count": 1, "distances_Å": {"Ni–C": [2.018, 2.069, 2.076, 2.171, 2.173]}, "Hirshfeld_charge_e": 0.58, "Hirshfeld_spin": 0.15}, {"part": "H", "count": 1, "distances_Å": {"Ni–H": 1.467}, "Hirshfeld_charge_e": -0.01, "Hirshfeld_spin": -0.02}], "angles_degrees": {"EtCp–Ni–H": [115]}, "zero_point_energy_eV": 4.018, "atoms_Å": "Ni 0.000 0.000 0.000; C 0.377 0.674 1.927; C 1.448 -0.167 1.396; C 2.043 -1.359 2.070; C 2.699 -2.381 1.148; C 1.981 0.549 0.235; C 1.270 1.758 0.095; C 0.283 1.833 1.132; H -0.233 0.425 2.797; H 1.277 -1.827 2.707; H 2.796 -0.937 2.763; H 3.507 -1.937 0.547; H 1.958 -2.825 0.463; H 3.141 -3.194 1.741; H 2.794 0.197 -0.400; H 1.419 2.496 -0.695; H -0.441 2.640 1.262; H 0.134 -1.452 0.160"}}, {"species": "Ni(EtCp)H⁻", "spin": "doublet", "⟨S²⟩_in_ωB97M-V": 0.76, "spins_relaxed": ["doublet", "quartet"], "starts_relaxed": {"by the learned potential": 28, "by DFT": 4}, "in_ωB97X-D3(BJ)": {"parts": [{"part": "Ni", "count": 1, "Hirshfeld_charge_e": -0.14, "Hirshfeld_spin": 0.96}, {"part": "EtCp", "count": 1, "distances_Å": {"Ni–C": [2.128, 2.278, 2.281, 2.558, 2.562]}, "Hirshfeld_charge_e": -0.61, "Hirshfeld_spin": 0.04}, {"part": "H", "count": 1, "distances_Å": {"Ni–H": 1.581}, "Hirshfeld_charge_e": -0.25, "Hirshfeld_spin": 0.0}], "angles_degrees": {"EtCp–Ni–H": [156]}, "zero_point_energy_eV": 3.907, "atoms_Å": "Ni 0.000 0.000 0.000; C 0.334 0.683 2.442; C 1.568 0.140 2.022; C 2.297 -1.016 2.657; C 2.353 -2.267 1.771; C 1.956 0.823 0.829; C 0.969 1.818 0.534; C -0.057 1.700 1.520; H -0.251 0.334 3.298; H 1.797 -1.267 3.610; H 3.329 -0.716 2.925; H 2.884 -2.053 0.829; H 1.336 -2.585 1.493; H 2.871 -3.103 2.276; H 2.884 0.659 0.275; H 1.022 2.564 -0.261; H -0.951 2.323 1.593; H -0.720 -1.246 -0.655"}}], "notes_on_the_results": {"doubts": ["ωB97M-V is 0.56 eV from CCSD(T) for e⁻ + Ni(EtCp)H → NiH + EtCp⁺ + 2 e⁻ (and over 0.35 eV for 5 more thresholds), so the main value is unsure.", "The double hybrid lies 0.63 eV outside the other functionals' range for the vertical electron affinity (and over 0.6 eV for the adiabatic electron affinity). Either side may be wrong, as where one determinant describes a species badly.", "In the reference determinant of CCSD(T), Ni(EtCp)H⁺ is a mixture of spins (⟨S²⟩ is 1.06, against 0.75 for a pure doublet), which makes CCSD(T) and B2GP-PLYP-D3(BJ) less sure.", "In the reference determinant of B2GP-PLYP-D3(BJ), NiH is a mixture of spins (⟨S²⟩ is 1.41, against 0.75 for a pure doublet), which makes B2GP-PLYP-D3(BJ) less sure.", "The methods disagree on the spin of NiH⁻: the singlet is lower in B2GP-PLYP-D3(BJ), by up to 0.58 eV. The relaxed NiH⁻ is taken as the triplet in every method.", "The methods disagree on the spin of EtCp⁺: the singlet is lower in ωB97M-V, by up to 0.08 eV. The relaxed EtCp⁺ is taken as the triplet in every method.", "The methods disagree on the spin of Ni(EtCp)⁺: the singlet is lower in B2GP-PLYP-D3(BJ), by up to 0.13 eV. The relaxed Ni(EtCp)⁺ is taken as the triplet in every method.", "The singlet of Ni(EtCp)⁻ lies too close to its triplet to be sure of its spin.", "In ωB97M-V, Ni(EtCp)H⁺ at the neutral's structure is a mixture of spins (⟨S²⟩ is 1.13, against 0.75 for a pure doublet), and no energy is corrected for that.", "In B2GP-PLYP-D3(BJ) and CCSD(T), Ni(EtCp)H⁻ at the neutral's structure slid away from the electronic state that it started in."]}, "run_times": ["ωB97X-D3(BJ) relaxations of a neutral species, with its vibrations, and its single points in four functionals and with spin–orbit coupling, and its ions at that structure, its Hartree–Fock orbitals and its dipole in small fields, in PySCF, 3 runs (16 to 18 atoms): 939 to 2,854 s each on 8 vCPUs (AMD EPYC).", "CCSD(T) in a quadruple-zeta basis, in PySCF, 12 runs (17 to 18 atoms): 7,790 to 19,450 s each on 32 vCPUs (AMD EPYC, Intel Xeon).", "search over the ions' shapes, conformers and spins, with the learned potential OrbMol-v2, 3 runs (16 to 18 atoms): 91 to 136 s each on 4 vCPUs (AMD EPYC).", "ωB97X-D3(BJ) relaxations of a cation, with its vibrations, and its single points in four functionals and with spin–orbit coupling, in PySCF, 3 runs (16 to 18 atoms): 622 to 2,034 s each on 8 vCPUs (AMD EPYC).", "ωB97X-D3(BJ) relaxations of an anion, with its vibrations, and its single points in four functionals and with spin–orbit coupling, in PySCF, 3 runs (16 to 18 atoms): 391 to 4,070 s each on 8 vCPUs (AMD EPYC, Intel Xeon).", "search over shapes, conformers and spins, with the learned potential OrbMol-v2 (2 atoms): 8 s on 4 vCPUs (Intel Xeon).", "ωB97X-D3(BJ) relaxations of a neutral species, with its vibrations, and its single points in four functionals and with spin–orbit coupling, and its ions at that structure, its Hartree–Fock orbitals and its dipole in small fields, in PySCF, 2 runs (1 to 2 atoms): 6 to 129 s each on 4 vCPUs (AMD EPYC).", "CCSD(T) in a quadruple-zeta basis, in PySCF, 6 runs (1 to 2 atoms): 4 to 55 s each on 4 vCPUs (AMD EPYC, Intel Xeon).", "ωB97X-D3(BJ) relaxations of a cation, with its vibrations, and its single points in four functionals and with spin–orbit coupling, in PySCF, 2 runs (1 to 2 atoms): 4 to 85 s each on 4 vCPUs (AMD EPYC, Intel Xeon).", "ωB97X-D3(BJ) relaxations of an anion, with its vibrations, and its single points in four functionals and with spin–orbit coupling, in PySCF, 2 runs (1 to 2 atoms): 4 to 106 s each on 4 vCPUs (AMD EPYC).", "CCSD(T) in a quadruple-zeta basis, in PySCF, 6 runs (16 atoms): 254 to 2,076 s each on 16 vCPUs (AMD EPYC, Intel Xeon)."]}